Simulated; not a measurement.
{"formula": "CuInP2S6", "space_group": "Cc", "property": "infrared spectrum", "method": {"name": "r²SCAN+rVV10, from the harmonic vibrations at Γ and the Born charges, with the response to a field in r²SCAN", "program": "dft", "known_error": "In our tests of r²SCAN on 200 measured infrared and Raman lines of 41 crystals, half of the frequencies were within 1.6% and nine in ten within 7%, soft ones worst, but no intensity was compared with a measurement."}, "notes": ["By symmetry, the optical modes are 28A′ + 29A″, seen in both Raman and infrared spectra.", "Only a few kinds of bond are examined in naming a mode's motion, so it may also stretch others.", "The lines are at their harmonic, transverse frequencies. Stability away from Γ wasn't calculated. Intensities are areas, averaged over directions and for a mole of the formula as it's written. A relative one has the largest as 100. Brackets give the direction of the field that is absorbed. Only the main shares of the kinetic energy are given.", "The remaining notes are on the crystal's structure and ground state.", "r²SCAN+rVV10 puts Cu's and Ag's filled d levels too high, so such a compound's gap is typically 0.6 to 1.1 eV too narrow, and can close."], "caution": "Some of these results are doubtful; see the notes after them.", "values": {"infrared_active_lines": 57, "strongest_line_cm-1": 574, "its_intensity_km_per_mol": 471, "total_intensity_km_per_mol": 2805, "highest_polar_longitudinal_frequency_cm-1": 598, "lines": [{"frequency_cm-1": 27, "symmetry": "A″ (∥ b)", "relative_intensity": 0, "raman_active": true, "kinetic_energy": "S 42%, In 28%, Cu 17%"}, {"frequency_cm-1": 27, "symmetry": "A′ (⊥ b)", "relative_intensity": 0, "raman_active": true, "kinetic_energy": "S 42%, In 29%, Cu 16%"}, {"frequency_cm-1": 43, "symmetry": "A″ (∥ b)", "relative_intensity": 0, "raman_active": true, "kinetic_energy": "Cu 73%, S 15%"}, {"frequency_cm-1": 55, "symmetry": "A′ (⊥ b)", "relative_intensity": 2, "raman_active": true, "kinetic_energy": "Cu 83%"}, {"frequency_cm-1": 70, "symmetry": "A″ (∥ b)", "relative_intensity": 0, "raman_active": true, "kinetic_energy": "S 45%, In 29%, Cu 21%"}, {"frequency_cm-1": 71, "symmetry": "A′ (⊥ b)", "relative_intensity": 1, "raman_active": true, "kinetic_energy": "S 55%, Cu 24%, In 15%"}, {"frequency_cm-1": 72, "symmetry": "A″ (∥ b)", "relative_intensity": 1, "raman_active": true, "kinetic_energy": "S 39%, In 33%, Cu 25%"}, {"frequency_cm-1": 74, "symmetry": "A′ (⊥ b)", "relative_intensity": 2, "raman_active": true, "kinetic_energy": "S 53%, Cu 26%, In 16%"}, {"frequency_cm-1": 74, "symmetry": "A″ (∥ b)", "relative_intensity": 0, "raman_active": true, "kinetic_energy": "S 48%, Cu 25%, In 22%"}, {"frequency_cm-1": 103, "symmetry": "A′ (⊥ b)", "relative_intensity": 4, "raman_active": true, "kinetic_energy": "S 45%, In 39%"}, {"frequency_cm-1": 111, "symmetry": "A″ (∥ b)", "relative_intensity": 2, "raman_active": true, "kinetic_energy": "S 61%, P 18%, In 17%"}, {"frequency_cm-1": 115, "symmetry": "A′ (⊥ b)", "relative_intensity": 3, "raman_active": true, "kinetic_energy": "S 54%, In 35%"}, {"frequency_cm-1": 116, "symmetry": "A″ (∥ b)", "relative_intensity": 20, "raman_active": true, "kinetic_energy": "S 53%, In 37%"}, {"frequency_cm-1": 118, "symmetry": "A′ (⊥ b)", "relative_intensity": 18, "raman_active": true, "kinetic_energy": "S 55%, In 34%"}, {"frequency_cm-1": 120, "symmetry": "A″ (∥ b)", "relative_intensity": 2, "raman_active": true, "kinetic_energy": "S 55%, In 31%"}, {"frequency_cm-1": 155, "symmetry": "A″ (∥ b)", "relative_intensity": 2, "raman_active": true, "kinetic_energy": "S 69%, P 15%"}, {"frequency_cm-1": 155, "symmetry": "A′ (⊥ b)", "relative_intensity": 1, "raman_active": true, "kinetic_energy": "S 69%"}, {"frequency_cm-1": 157, "symmetry": "A′ (⊥ b)", "relative_intensity": 1, "raman_active": true, "kinetic_energy": "S 69%"}, {"frequency_cm-1": 157, "symmetry": "A″ (∥ b)", "relative_intensity": 1, "raman_active": true, "kinetic_energy": "S 67%, P 18%"}, {"frequency_cm-1": 164, "symmetry": "A″ (∥ b)", "relative_intensity": 0, "raman_active": true, "kinetic_energy": "S 62%, P 24%"}, {"frequency_cm-1": 164, "symmetry": "A′ (⊥ b)", "relative_intensity": 0, "raman_active": true, "kinetic_energy": "S 65%, P 22%"}, {"frequency_cm-1": 192, "symmetry": "A″ (∥ b)", "relative_intensity": 0, "raman_active": true, "kinetic_energy": "S 70%, Cu 21%"}, {"frequency_cm-1": 193, "symmetry": "A′ (⊥ b)", "relative_intensity": 10, "raman_active": true, "kinetic_energy": "S 69%, Cu 23%"}, {"frequency_cm-1": 196, "symmetry": "A″ (∥ b)", "relative_intensity": 11, "raman_active": true, "kinetic_energy": "S 74%, Cu 19%"}, {"frequency_cm-1": 198, "symmetry": "A′ (⊥ b)", "relative_intensity": 2, "raman_active": true, "kinetic_energy": "S 70%, Cu 22%"}, {"frequency_cm-1": 217, "symmetry": "A′ (⊥ b)", "relative_intensity": 0, "raman_active": true, "kinetic_energy": "S 68%, P 19%"}, {"frequency_cm-1": 217, "symmetry": "A″ (∥ b)", "relative_intensity": 3, "raman_active": true, "kinetic_energy": "S 66%, P 19%"}, {"frequency_cm-1": 219, "symmetry": "A″ (∥ b)", "relative_intensity": 0, "raman_active": true, "kinetic_energy": "S 65%, P 19%"}, {"frequency_cm-1": 219, "symmetry": "A′ (⊥ b)", "relative_intensity": 4, "raman_active": true, "kinetic_energy": "S 67%, P 20%"}, {"frequency_cm-1": 234, "symmetry": "A″ (∥ b)", "relative_intensity": 0, "raman_active": true, "kinetic_energy": "S 92%"}, {"frequency_cm-1": 243, "symmetry": "A′ (⊥ b)", "relative_intensity": 0, "raman_active": true, "kinetic_energy": "S 92%"}, {"frequency_cm-1": 272, "symmetry": "A″ (∥ b)", "relative_intensity": 0, "raman_active": true, "kinetic_energy": "S 98%"}, {"frequency_cm-1": 273, "symmetry": "A′ (⊥ b)", "relative_intensity": 2, "raman_active": true, "kinetic_energy": "S 98%"}, {"frequency_cm-1": 283, "symmetry": "A″ (∥ b)", "relative_intensity": 23, "raman_active": true, "kinetic_energy": "S 87%"}, {"frequency_cm-1": 283, "symmetry": "A′ (⊥ b)", "relative_intensity": 3, "raman_active": true, "kinetic_energy": "S 87%"}, {"frequency_cm-1": 288, "symmetry": "A′ (⊥ b)", "relative_intensity": 25, "raman_active": true, "kinetic_energy": "S 87%"}, {"frequency_cm-1": 289, "symmetry": "A″ (∥ b)", "relative_intensity": 1, "raman_active": true, "kinetic_energy": "S 87%"}, {"frequency_cm-1": 305, "symmetry": "A′ (⊥ b)", "relative_intensity": 23, "raman_active": true, "kinetic_energy": "S 70%, P 19%"}, {"frequency_cm-1": 314, "symmetry": "A″ (∥ b)", "relative_intensity": 0, "raman_active": true, "kinetic_energy": "S 73%"}, {"frequency_cm-1": 327, "symmetry": "A′ (⊥ b)", "relative_intensity": 2, "raman_active": true, "kinetic_energy": "S 78%"}, {"frequency_cm-1": 327, "symmetry": "A″ (∥ b)", "relative_intensity": 7, "raman_active": true, "kinetic_energy": "S 78%"}, {"frequency_cm-1": 327, "symmetry": "A′ (⊥ b)", "relative_intensity": 7, "raman_active": true, "kinetic_energy": "S 78%"}, {"frequency_cm-1": 327, "symmetry": "A″ (∥ b)", "relative_intensity": 3, "raman_active": true, "kinetic_energy": "S 78%"}, {"frequency_cm-1": 370, "symmetry": "A′ (⊥ b)", "relative_intensity": 1, "raman_active": true, "kinetic_energy": "S 78%, P 21%"}, {"frequency_cm-1": 371, "symmetry": "A″ (∥ b)", "relative_intensity": 0, "raman_active": true, "kinetic_energy": "S 79%, P 21%"}, {"frequency_cm-1": 445, "symmetry": "A′ (⊥ b)", "relative_intensity": 18, "raman_active": true, "kinetic_energy": "S 74%, P 25%", "motion": "stretches P–S"}, {"frequency_cm-1": 450, "symmetry": "A″ (∥ b)", "relative_intensity": 0, "raman_active": true, "kinetic_energy": "S 73%, P 27%", "motion": "stretches P–S"}, {"frequency_cm-1": 533, "symmetry": "A′ (⊥ b)", "relative_intensity": 70, "raman_active": true, "kinetic_energy": "P 62%, S 38%", "motion": "stretches P–S"}, {"frequency_cm-1": 533, "symmetry": "A″ (∥ b)", "relative_intensity": 22, "raman_active": true, "kinetic_energy": "P 61%, S 39%", "motion": "stretches P–S"}, {"frequency_cm-1": 534, "symmetry": "A′ (⊥ b)", "relative_intensity": 16, "raman_active": true, "kinetic_energy": "P 61%, S 39%", "motion": "stretches P–S"}, {"frequency_cm-1": 535, "symmetry": "A″ (∥ b)", "relative_intensity": 70, "raman_active": true, "kinetic_energy": "P 61%, S 39%", "motion": "stretches P–S"}, {"frequency_cm-1": 544, "symmetry": "A″ (∥ b)", "relative_intensity": 0, "raman_active": true, "kinetic_energy": "P 74%, S 26%"}, {"frequency_cm-1": 545, "symmetry": "A′ (⊥ b)", "relative_intensity": 5, "raman_active": true, "kinetic_energy": "P 73%, S 27%"}, {"frequency_cm-1": 574, "symmetry": "A″ (∥ b)", "relative_intensity": 3, "raman_active": true, "kinetic_energy": "P 61%, S 39%", "motion": "stretches P–S"}, {"frequency_cm-1": 574, "symmetry": "A′ (⊥ b)", "relative_intensity": 100, "raman_active": true, "kinetic_energy": "P 61%, S 39%", "motion": "stretches P–S"}, {"frequency_cm-1": 580, "symmetry": "A′ (⊥ b)", "relative_intensity": 2, "raman_active": true, "kinetic_energy": "P 61%, S 39%", "motion": "stretches P–S"}, {"frequency_cm-1": 581, "symmetry": "A″ (∥ b)", "relative_intensity": 98, "raman_active": true, "kinetic_energy": "P 61%, S 39%", "motion": "stretches P–S"}]}, "structure": {"cell": {"a": 6.092, "b": 10.552, "c": 13.259, "beta": 98.86}, "sites": [["Cu", "4a", 0, 0.0852, 0], ["In", "4a", 0.0405, 0.2483, 0.6358], ["P", "4a", 0.0101, 0.418, 0.0356], ["P", "4a", 0.0626, 0.4172, 0.206], ["S", "4a", 0.1343, 0.4137, 0.4914], ["S", "4a", 0.1741, 0.0971, 0.4891], ["S", "4a", 0.1786, 0.2659, 0.9888], ["S", "4a", 0.396, 0.4245, 0.2485], ["S", "4a", 0.4016, 0.073, 0.2442], ["S", "4a", 0.4282, 0.2469, 0.7451]], "relaxed_in": "r²SCAN+rVV10", "starting_structure": "a calculated one from the Open Quantum Materials Database"}, "ground_state": {"method": "r²SCAN+rVV10", "program": "dft", "energy_above_hull_meV_per_atom": 1, "magnetic_order": "none"}, "notes_on_the_results": {"notes": ["The second strongest line, at 581 cm⁻¹, is 98% as strong as the strongest, so a small error could make them change places.", "The Born charges, as means over directions and each element's atoms, are 0.46 for Cu, 3.42 for In, 2.20 for P and −1.38 for S. A line's dipole needn't follow from the mean Born charges, since their principal values run from 2.26 to 4.01 for In, from 0.90 to 2.87 for P and from −2.54 to −0.45 for S."]}, "run_times": {"this_property": ["r²SCAN+rVV10 finite-difference Γ-point phonons with their ground state (20 atoms, 45 k-points): 16 s on one H100 GPU.", "r²SCAN DFPT permittivity and Born charges with their ground state (20 atoms, 45 k-points, further k-points of its own for the field's response): 1.7 min on 16 vCPUs (AMD EPYC).", "Together these used 27 vCPU-minutes and 16 s of an H100."]}}